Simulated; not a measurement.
{"formula": "TmAl", "space_group": "Pbcm", "property": "phonon-limited electrical resistivity", "method": {"name": "Harmonic phonons and their coupling to the electrons by linear response in r²SCAN, without spin–orbit coupling, and then the Boltzmann equation, whose result our own script scales to the converged plasma energy", "program": "our DFT code", "known_error": "In our tests it gave 0.35 to 1.6 times the measured resistivities of 37 compounds, and typically 0.85 times, but no crystal in those tests has 4f moments."}, "notes": ["The mesh of phonons stands for a supercell 11 Å wide. The electrons' smearing of 0.4 eV, with which the phonons were calculated, can hide a weak charge-density wave. For the sums over the Fermi surface, the phonons and their coupling were interpolated onto a much denser mesh.", "The resistivity that is given without an axis is the inverse of the conductivity's mean over directions, the mean free path is a mean too, and the plasma energy a root mean square.", "The 4f moments of Tm, which would scatter the carriers too, are left out.", "In our tests on 20 superconductors, λ in r²SCAN was typically 1.5 times the value inferred from experiment.", "The remaining notes are on the crystal's structure and ground state.", "Tm is calculated as trivalent, with its 4f electrons held in the core, so their moment and levels are left out. Its PAW file is pslibrary's, regenerated with an added f projector that was set by agreement with VASP."], "caution": "The crystal's structure or ground state is in some doubt; see the notes after the results.", "values": {"resistivity_300K_microohm_cm": 70, "resistivity_by_axis_300K_microohm_cm": {"a": 120, "b": 85, "c": 44}, "resistivity_rise_300K_percent_per_K": 0.36, "resistivity_77K_microohm_cm": 12, "resistivity_of_8nm_wire_along_best_of_three_axes_300K_microohm_cm": 58, "current_weighted_mean_free_path_300K_nm": 4.0, "drude_lifetime_300K_fs": 11, "electronic_thermal_conductivity_by_wiedemann_franz_300K_W_per_m_K": 10, "plasma_energy_eV": 2.5, "plasma_energy_by_axis_eV": {"a": 1.9, "b": 2.2, "c": 3.1}, "root_mean_square_fermi_speed_1e6_m_per_s": 0.29, "states_of_both_spins_at_fermi_level_per_eV_per_atom": 0.63, "electron_phonon_coupling_lambda": 0.38, "transport_electron_phonon_coupling": 0.4, "phonon_energy_below_which_half_of_the_transport_coupling_lies_meV": 12, "phonon_energy_below_which_half_of_the_resistivity_at_77K_lies_meV": 10}, "structure": {"cell": {"a": 5.755, "b": 11.231, "c": 5.533}, "sites": [["Tm", "4d", 0.1011, 0.168, 0.25], ["Tm", "4d", 0.339, 0.4836, 0.25], ["Al", "4c", 0.5678, 0.25, 0], ["Al", "4d", 0.1596, 0.9025, 0.25]], "relaxed_in": "r²SCAN", "starting_structure": "a calculated one from the Materials Project"}, "ground_state": {"method": "r²SCAN", "program": "our DFT code", "energy_above_hull_meV_per_atom": 0, "magnetic_order_without_4f_moments": "none"}, "notes_on_the_results": {"notes": ["In μΩ cm, the resistivity is 1207 times the transport coupling, λ_tr, over the square of the plasma energy in eV, times 0.96 for how fully 300 K excites the phonons, and times 0.94 for the rest: the current favours the states that scatter least, and the bands change within kT of the Fermi level. The rise with temperature and the value at 77 K are by Ziman's formula, which at 77 K lay 10 to 80% above the full Boltzmann equation in our tests.", "The wire is a square one along c, the best of three directions at right angles, whose walls scatter every electron diffusely. Wires in other directions may differ: in our two tests on cubic metals, they gave up to 7% more in NiAl, and about twice as much in ReO₃.", "The mean free path isn't scaled to the converged plasma energy, and its convergence with the mesh for the Fermi surface wasn't checked. With an eighth of the points on the mesh for the Fermi surface, the resistivity comes out within 1%, and the wire's differs by under 1%. The density of states on the mesh for the Fermi surface is 6% above the converged one, so λ is probably about as much too high. The figure that is given for the states at the Fermi level is the converged one, and not the mesh's. There were 2 runs, in which the phonons' mesh, the k-points and the Fermi surface's mesh stood for supercells of the following widths. At 11, 34 and 90 Å, the Fermi surface wasn't well resolved, and λ was 0.38. The run at 11, 34 and 135 Å gave this result. The phonons' own mesh wasn't refined. At q = (0, 0.5, 0), q = (0, 0.5, 0.5), q = (0.5, 0, 0), q = (0.5, 0, 0.5), q = (0.5, 0.5, 0) and q = (0.5, 0.5, 0.5) in the reciprocal axes of the cell that is given, where a distortion would double the primitive cell, the phonons are merely interpolated, so an instability there could be missed.", "The remaining notes are on the crystal's structure and ground state.", "Learned potentials relaxed some other structures of this formula and put them higher, and DFT didn't calculate them, so one may still be lower."]}, "run_times": {"this_property": ["Our DFT code, r²SCAN single point (16 atoms, 24 k-points): 10 s on 4 vCPUs (AMD EPYC).", "Our DFT code, r²SCAN single point (16 atoms, 252 k-points): 11 s on 16 vCPUs (AMD EPYC).", "Our DFT code, r²SCAN relaxation (16 atoms, 120 k-points, 3 steps): 7 s on 16 vCPUs (AMD EPYC).", "Our DFT code, r²SCAN DFPT electron–phonon coupling with its ground state, Boltzmann resistivity and Eliashberg equations, 2 runs (16 atoms, 108 k-points, 4-point q-mesh): 2.6 h (6,912-point fine k- and q-mesh) and 3.1 h (2,048-point fine k- and q-mesh) on 60 vCPUs (Intel Xeon).", "Together these used 342 vCPU-hours."]}}